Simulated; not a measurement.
{"formula": "CaMnCuC", "space_group": "P4/nmm", "property": "magnetic ground state among collinear orders", "method": {"name": "r²SCAN", "program": "dft", "known_error": "On metals of V to Ni other than oxides and halides in our tests, it told rightly whether a magnet has a net moment or is an antiferromagnet in 82 of 96, made strong magnets' net moments 14% too large on average, and gave moments to 13 of 22 that have no magnetic order. Its competing phases and elements may have used any of our builds. Put on one zero, their energies agreed within 0.13 meV per atom in nine of ten, but about one magnetic run in fifty ended in another state."}, "notes": ["The moments are spins alone, and a site's is that within a sphere whose radius is about 0.4 of its atom's shortest bond.", "Moments that are too large can reverse the polarisation's sign, as they do in iron.", "In our tests r²SCAN made most magnetic metals' net moments too large, a few by over half. A weak moment can be several times too large, and even a large one may not be real."], "caution": "Some of these results are doubtful; see the notes after them.", "values": {"magnetic_order": "ferromagnetic", "kind_of_order_is_decided_in_this_method": false, "net_moment_μB_per_formula_unit": 2.03, "magnetisation_T": 0.4, "site_moments_μB": {"Mn": 1.9, "C": -0.14}, "spin_polarisation_at_fermi_level_percent": -6, "list_of_orders": [{"order": "spins opposed in none of the Mn–Mn pairs at 2.41 Å and all at 10.17 Å", "energy_meV_per_magnetic_atom": -1.2}, {"order": "parallel spins", "energy_meV_per_magnetic_atom": 0}, {"order": "spins opposed in none of the Mn–Mn pairs at 2.41 Å and half at 10.17 Å", "energy_meV_per_magnetic_atom": 0.3}, {"order": "spins opposed in all of the Mn–Mn pairs at 2.41 Å and none at 10.17 Å", "energy_meV_per_magnetic_atom": 117}]}, "structure": {"origin_choice": 2, "cell": {"a": 3.41, "c": 10.182}, "sites": [["Ca", "2c", 0.25, 0.25, 0.2531], ["Mn", "2a", 0.75, 0.25, 0], ["Cu", "2b", 0.75, 0.25, 0.5], ["C", "2c", 0.25, 0.25, 0.8982]], "relaxed_in": "r²SCAN", "starting_structure": "a calculated one from the Alexandria database"}, "ground_state": {"method": "r²SCAN", "program": "dft", "energy_above_hull_meV_per_atom": 152}, "notes_on_the_results": {"notes": ["By their coarse meshes of k-points, the list's energies can be several meV off.", "The polarisation is averaged over about 0.1 eV, and is negative since it favours the minority spin.", "The magnetic order is undecided, since the lowest states are too close to rank with confidence. One of them has opposed spins and no net moment, and the values are for another.", "This is the lowest state found from 18 collinear starts. The list's distances and energies, per Mn, are from rougher runs with fewer k-points, on the structure relaxed from parallel spins. With the two compared states relaxed and with the full k-points, the best other state lies within 0.1 meV per Mn of it. The list leaves out further states, from +122 up."]}}